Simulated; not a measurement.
{"material": "amorphous Zr₂Al₂O₇", "defect": "Sc in place of Al", "method": "These results are calculated by density functional theory, in the hybrid HSE06 unless a key names another functional. The film is modelled by 6 periodic cells, with no surface, which were chosen from 8 for a low energy and a wide gap. First the learned potential PET-MAD-S 1.6 quenched them from the melt at about 60 K/ps, with springs to keep hot anions from pairing. r²SCAN then aged each by keeping whichever of over 100 local disturbances lowered it, and r²SCAN+rVV10 relaxed it to zero stress. Plain r²SCAN then relaxed its atoms once more. Each site is a random Al atom of a cell. The film only relaxes about the defect, and isn't melted or annealed with it, so an impurity that was there during growth may be bonded otherwise. Our plane-wave PAW DFT code relaxed each charge at fixed volume and spin, first in r²SCAN (500 eV) from distorted starts and from the neighbouring charges' structures, and then in HSE06 (450 eV) from the best of those, at Γ. Spin–orbit coupling and zero-point motion are left out. Charged cells have Kumagai and Oba's correction, and vertical levels that of Gake et al., both in our own code, with the film's dielectric constants from perturbation theory in r²SCAN, at Γ in one to three of its cells.", "known_error": "In our tests, mostly on vacancies, H and main-group guests in oxides and nitrides, a site's thermodynamic level in HSE06 moved by 0.05 eV in VASP at the same structures (root mean square), by 0.2 in a cell four times as large, and by 0.2 with 60% more starts, which moved a mean of six sites by 0.1. Most hardly moved, and a few by 1 eV or more. Those starts moved HSE06's vertical levels by 0.4 eV, and formation energies in both HSE06 and r²SCAN by 0.2, apart from two sites in Si₃N₄. Where we compared them, HSE06's gaps of such cells lay from about 1.5 eV under measured ones (SiO₂ and AlN) to about 1 over (Nb₂O₅), so whether a level near an edge is in a real film's gap isn't settled.", "check_against_measurements": "In HSE06, eleven vertical levels in amorphous oxides were 0.9 eV from measured absorption, photoemission and detrapping energies (root mean square), which misses our bar of 0.6, though an absorption also has the attraction that these leave out. The error in a change was 1.2 eV, against 2.1 for predicting none. HSE06's thermodynamic levels in two silicate glasses failed against redox potentials in melts: under 80% of pairs were in order, and changes were worse than predicting none. A melt compensates each charge and these cells don't, and the errors follow the defect's charge, by about 1 eV for each unit.", "definitions": "A level is the Fermi level at which two relaxed charges are equal in energy, whatever barrier lies between them. A vertical level keeps the atoms of its first charge, and has no attraction between electron and hole. Each method's edges are its own highest filled and lowest empty levels of the same cell with nothing added. They can be tail states, and they and the film's own traps can lie on the miscoordinated atoms that a fast quench leaves. U is the level at which a charge gains an electron less that at which it loses one. It is given only at sites where every carrier is on or beside the defect, and the spin on the Sc changes in both steps with no bond between anions made or broken, so its mean needn't be the difference of the mean levels. A carrier counts as spread if under about half of it lies in a sphere of 15 atoms' volume. So small a cell can't hold a shallow, hydrogen-like state. A state with no unpaired electron is spin-restricted. Each method has its own state of each charge, which is the lowest that it found, except that one with a spread carrier has to be 0.7 eV lower to count, and one with a carrier trapped elsewhere 0.5 eV. Charges that weren't tried can be lower, as the film itself can trap further carriers. A bond is any contact within 0.45 Å of the covalent radii's sum that no third atom bridges at over 80°. Formation energies have the Fermi level at the method's own valence edge, and exchange atoms with hcp Sc and fcc Al. They leave out what the glass itself gained, where undoing the defect shows a gain. If the Sc held all the change, its formal valence would be the charge plus 3. An atom's spin or share is that in its Voronoi cell.", "charges_tried": ["+1", "0", "−1"], "site": "5 of 6", "place_angstrom": [0.9, 4.27, 7.18], "bonds_of_the_Al_that_was_there_in_r2scan": "O at 1.74, O at 1.75, O at 1.78, O at 1.78 Å", "the_host_cells_atoms_by_number_of_bonds_in_r2scan": {"Al": {"4": 6, "5": 8, "6": 6}, "O": {"2": 1, "3": 45, "4": 22, "5": 2}, "Zr": {"5": 1, "6": 5, "7": 12, "8": 2}}, "structure_before_relaxing_made_from_the_r2scan_host": {"lattice_angstrom": [[10.869, -0.009, 0.049], [-0.009, 10.993, -0.006], [0.049, -0.006, 10.431]], "positions_angstrom": {"Al1": [4.54, 2.2, 2.85], "Al2": [7.23, 6.58, 1.4], "Al3": [8.77, 4.85, 7.53], "Al4": [7.01, 7.08, 8.87], "Al5": [2.07, 6.8, 0.19], "Al6": [7.71, 7.57, 6.02], "Al7": [2.4, 2.73, 5.15], "Al8": [10.61, 6.17, 1.85], "Al9": [3.78, 3.19, 8.09], "Al10": [0.81, 1.35, 6.95], "Al11": [2.2, 9.69, 9.17], "Al12": [6.32, 4.21, 2.94], "Al13": [1.89, 7.08, 7.37], "Al14": [6.48, 4.08, 9.86], "Al15": [10.73, 0.27, 9.33], "Al16": [2.63, 1.6, 0.32], "Al17": [9.0, 5.16, 4.29], "Al18": [6.86, 0.26, 3.56], "Al19": [4.09, 6.06, 8.89], "O20": [10.3, 10.08, 3.22], "O21": [1.22, 5.75, 6.29], "O22": [7.69, 0.36, 1.95], "O23": [5.91, 7.18, 5.48], "O24": [10.47, 1.78, 8.33], "O25": [1.42, 1.98, 3.73], "O26": [4.53, 3.98, 2.56], "O27": [4.63, 10.39, 7.67], "O28": [9.18, 8.86, 5.87], "O29": [0.25, 7.78, 7.9], "O30": [10.21, 2.39, 2.43], "O31": [8.55, 1.32, 4.14], "O32": [1.42, 8.1, 5.55], "O33": [4.32, 8.1, 2.23], "O34": [5.29, 10.44, 3.0], "O35": [7.63, 3.9, 8.44], "O36": [5.32, 7.36, 8.68], "O37": [1.88, 6.07, 2.02], "O38": [0.51, 9.73, 10.02], "O39": [10.82, 4.63, 1.04], "O40": [3.54, 6.63, 4.18], "O41": [6.42, 0.64, 5.35], "O42": [9.19, 2.91, 10.43], "O43": [3.74, 6.48, 6.97], "O44": [0.26, 7.19, 0.34], "O45": [8.87, 6.48, 2.0], "O46": [2.47, 8.55, 0.35], "O47": [7.41, 9.53, 4.18], "O48": [6.85, 8.86, 7.02], "O49": [2.08, 10.28, 2.38], "O50": [0.95, 1.31, 10.34], "O51": [6.52, 2.17, 9.91], "O52": [3.2, 10.86, 10.04], "O53": [3.78, 2.18, 9.52], "O54": [10.35, 4.6, 8.26], "O55": [3.42, 3.81, 6.41], "O56": [3.84, 1.22, 1.6], "O57": [3.95, 1.98, 4.45], "O58": [6.32, 2.14, 3.16], "O59": [8.75, 4.31, 5.85], "O60": [2.49, 1.23, 6.31], "O61": [0.74, 2.95, 6.05], "O62": [5.01, 1.94, 7.36], "O63": [8.09, 3.92, 3.42], "O64": [10.67, 5.2, 3.64], "O65": [2.02, 3.2, 0.94], "O66": [2.32, 4.39, 4.16], "O67": [6.96, 5.92, 10.2], "O68": [0.12, 7.64, 2.97], "O69": [9.61, 9.98, 8.11], "O70": [7.2, 0.06, 8.56], "O71": [9.12, 0.4, 10.19], "O72": [4.91, 4.48, 8.81], "O73": [3.83, 6.16, 0.27], "O74": [8.26, 1.65, 6.8], "O75": [1.89, 3.52, 8.45], "O76": [9.44, 9.06, 1.13], "O77": [2.25, 6.23, 8.94], "O78": [1.17, 10.76, 7.96], "O79": [8.04, 6.51, 7.5], "O80": [5.61, 10.26, 0.19], "O81": [6.89, 3.91, 1.23], "O82": [6.0, 4.2, 4.88], "O83": [10.73, 0.31, 5.83], "O84": [6.07, 6.02, 2.65], "O85": [2.76, 8.61, 7.89], "O86": [4.41, 9.47, 5.24], "O87": [7.09, 8.33, 1.95], "O88": [8.47, 6.82, 4.56], "O89": [7.97, 8.31, 9.63], "Zr90": [5.14, 0.71, 9.17], "Zr91": [10.55, 0.92, 3.88], "Zr92": [4.37, 0.57, 5.95], "Zr93": [3.9, 10.02, 1.46], "Zr94": [7.96, 10.5, 6.7], "Zr95": [8.28, 1.89, 8.83], "Zr96": [4.37, 5.26, 5.45], "Zr97": [0.68, 9.19, 1.63], "Zr98": [0.15, 9.37, 6.51], "Zr99": [9.99, 8.29, 9.5], "Zr100": [1.05, 3.66, 2.59], "Zr101": [7.61, 10.09, 0.36], "Zr102": [0.35, 3.29, 9.92], "Zr103": [8.88, 8.44, 3.13], "Zr104": [4.71, 8.46, 6.99], "Zr105": [7.42, 2.65, 5.23], "Zr106": [8.27, 2.4, 1.75], "Zr107": [3.98, 5.94, 2.19], "Zr108": [5.53, 8.5, 3.76], "Zr109": [1.43, 6.46, 4.34], "Sc110": [0.9, 4.27, 7.18]}}, "gap_in_hse06_ev": 4.98, "gap_in_r2scan_ev": 3.8, "levels": [{"charges": "+1/0", "above_valence_edge_in_hse06_ev": 0.54, "below_conduction_edge_in_hse06_ev": 4.43, "above_valence_edge_in_r2scan_ev": -0.07, "notes_on_hse06": ["Here the spin changes on the atoms beside the Sc, and hardly on the Sc itself."]}, {"charges": "0/−1", "above_valence_edge_in_hse06_ev": 4.47, "below_conduction_edge_in_hse06_ev": 0.5, "above_valence_edge_in_r2scan_ev": 3.65, "notes_on_hse06": ["Here a carrier lies mainly on the film's atoms beyond the defect's first neighbours at charge −1, in a trap that the film has anyway or that the defect made."]}], "vertical_levels": [{"from_charge": "+1", "to_charge": "0", "above_valence_edge_in_hse06_ev": 2.66, "below_conduction_edge_in_hse06_ev": 2.32}], "states_in_hse06": [{"charge": "+1", "unpaired_electrons": 1, "carriers": "on or beside the defect", "lowest_of_the_charges_tried_at_fermi_levels": "below 0.54 eV", "formation_energy_in_r2scan_ev": -0.44, "correction_included_in_hse06_ev": 0.23, "bonds_of_the_added_Sc": "O at 1.97, O at 1.98, O at 2.02, O at 2.07, O at 2.24 Å", "atoms_with_most_spin": [{"atom": "O75", "spin": 0.63, "from_the_added_atom_angstrom": 2.1, "bonds": "Al at 1.96, Sc at 2.07, Zr at 2.19 Å"}, {"atom": "O24", "spin": 0.3, "from_the_added_atom_angstrom": 3.1, "bonds": "Al at 1.85, Al at 1.94, Zr at 2.26, Zr at 2.38 Å"}], "other_minima": [{"uncorrected_energy_over_this_in_hse06_ev": -0.24, "unpaired_electrons": 1, "carriers": "some trapped elsewhere in the film"}, {"uncorrected_energy_over_this_in_hse06_ev": 0.23, "unpaired_electrons": 1}, {"uncorrected_energy_over_this_in_hse06_ev": 0.48, "unpaired_electrons": 1}], "unpaired_electrons_tried_in_either_method": [1], "starts": {"HSE06": 4, "r²SCAN": 9}, "largest_force_ev_per_angstrom": 0.017, "relaxed_positions_of_atoms_that_moved_over_0.15_angstrom": {"Al7": [2.3, 2.41, 4.95], "Al9": [4.19, 3.13, 8.05], "O21": [1.29, 5.94, 6.16], "O23": [6.0, 7.36, 5.41], "O25": [1.47, 1.85, 3.45], "O30": [10.18, 2.56, 2.61], "O32": [1.32, 8.33, 5.28], "O42": [9.11, 2.78, 10.55], "O50": [0.83, 1.22, 10.44], "O51": [6.38, 2.2, 9.84], "O53": [3.65, 2.14, 9.34], "O55": [3.13, 3.77, 6.77], "O60": [2.45, 1.02, 6.13], "O61": [0.6, 2.63, 5.74], "O62": [5.16, 1.91, 7.25], "O63": [7.99, 4.0, 3.55], "O65": [1.9, 3.21, 0.82], "O66": [2.31, 4.18, 4.3], "O75": [1.38, 2.64, 8.29], "O77": [2.25, 6.03, 8.92], "O82": [5.83, 4.2, 4.99], "O83": [10.6, 0.23, 5.91], "Zr91": [10.55, 1.01, 4.01], "Zr96": [4.02, 4.98, 5.39], "Zr102": [0.14, 3.21, 10.0], "Zr106": [8.24, 2.46, 1.97], "Zr109": [1.41, 6.65, 4.25], "Sc110": [0.93, 4.15, 6.95]}}, {"charge": "0", "unpaired_electrons": 0, "lowest_of_the_charges_tried_at_fermi_levels": "above 0.54 eV and below 4.47 eV", "formation_energy_in_r2scan_ev": -0.51, "bonds_of_the_added_Sc": "O at 1.95, O at 1.98, O at 1.99, O at 2.00, O at 2.27, O at 2.81 Å", "unpaired_electrons_tried_in_either_method": [0], "starts": {"HSE06": 1, "r²SCAN": 8}, "largest_force_ev_per_angstrom": 0.044, "relaxed_positions_of_atoms_that_moved_over_0.15_angstrom": {"Al7": [2.31, 2.56, 5.12], "O21": [1.29, 5.97, 6.16], "O23": [6.01, 7.35, 5.41], "O32": [1.34, 8.32, 5.29], "O53": [3.88, 2.16, 9.67], "O55": [3.17, 3.75, 6.57], "O60": [2.41, 1.07, 6.21], "O61": [0.65, 2.79, 5.97], "O75": [1.89, 3.3, 8.65], "O83": [10.58, 0.26, 5.86], "Zr96": [4.11, 5.03, 5.38], "Zr109": [1.43, 6.61, 4.24]}}, {"charge": "−1", "unpaired_electrons": 1, "carriers": "some trapped elsewhere in the film", "lowest_of_the_charges_tried_at_fermi_levels": "above 4.47 eV", "formation_energy_in_r2scan_ev": 3.14, "correction_included_in_hse06_ev": -0.02, "bonds_of_the_added_Sc": "O at 1.95, O at 1.98, O at 1.98, O at 2.00, O at 2.28, O at 2.75 Å", "atoms_with_most_spin": [{"atom": "Zr99", "spin": 0.55, "from_the_added_atom_angstrom": 5.0, "bonds": "O at 2.03, O at 2.10, O at 2.12, O at 2.18, O at 2.26, O at 2.28 Å"}, {"atom": "Zr101", "spin": 0.13, "from_the_added_atom_angstrom": 7.6, "bonds": "O at 2.02, O at 2.07, O at 2.08, O at 2.12, O at 2.18, O at 2.42, O at 2.53 Å"}], "unpaired_electrons_tried_in_either_method": [1], "starts": {"HSE06": 2, "r²SCAN": 7}, "largest_force_ev_per_angstrom": 0.011, "relaxed_positions_of_atoms_that_moved_over_0.15_angstrom": {"Al7": [2.32, 2.58, 5.13], "O21": [1.28, 6.0, 6.15], "O23": [6.01, 7.34, 5.4], "O29": [0.35, 7.88, 7.86], "O32": [1.38, 8.34, 5.3], "O53": [3.9, 2.16, 9.67], "O55": [3.19, 3.76, 6.56], "O60": [2.43, 1.09, 6.23], "O61": [0.68, 2.82, 6.0], "O75": [1.92, 3.33, 8.66], "Zr96": [4.13, 5.04, 5.37], "Zr109": [1.44, 6.63, 4.24], "Sc110": [1.07, 4.31, 7.18]}}]}